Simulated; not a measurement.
{"material": "I4/mmm VNi₃(001) on Pm-3m LiTl(100)", "family": "joints between two conductors", "design": {"substrate": "LiTl", "film": "VNi3", "fit": 1}, "method": "One abrupt interface between two stoichiometric slabs in vacuum, at 0 K, with the film strained to the substrate. Indices are on the axes of each space group's standard setting. Each crystal was relaxed beforehand in r²SCAN+rVV10 in VASP. The learned potential PET-MAD ranked its faces and endings, and with D3 chose the arrangement, and but for magnetic metals and some other magnets set the film's thinning and inner displacements and each slab's far face, which DFT holds as they are. r²SCAN+rVV10 in our DFT code (PAW, 480 eV, dipole correction) relaxed up to 6 Å on each side of the interface, and the same atoms of each slab alone, for up to three pairs of endings. The values are those of the pair with the highest work of separation less the cost of its two cuts, which is the potential's less what the bare slabs gain in DFT.", "check_against_measurements": {"summary": "The works were compared with published values for 30 pairs. The 6 pairs of solid elements, whose values rest on estimated surface energies, were 0.27 J/m² off (root mean square), but the 24 of a metal on a carbide, nitride or boride, mostly measured as liquid drops and then raised by 28% (the median by which the solid metals' calculated surface energies exceed their liquids' measured surface tensions), were 1.3 J/m² too high on average, and their differences hardly beat predicting none (1.15 against 1.26 J/m²). The work functions of 41 faces, nearly all of elements, were 0.31 eV off, and 0.11 eV too low on average. Works between other compounds, and the distance, are unchecked. About a fifth of the library was added after this comparison: most of its magnets, ordered alloys and semimetals, every crystal of over 24 atoms, and those with Pr, Nd or a noble gas.", "properties": {"work of separation": {"bar": "missed, with an error in a change of 1.18 J/m², against a bar of 0.45 and 1.44 for predicting no change", "least_change_taken_as_resolved": "1.45 J/m²"}, "contact potential": {"bar": "missed, with an error in a change of 0.41 eV, against a bar of 0.30 and 0.82 for predicting no change", "least_change_taken_as_resolved": "0.45 eV"}}}, "warnings": ["Nothing tests how far the two crystals would react in time, or whether this interface could be grown. Other faces, endings or oxygen contents can give very different values."], "substrate": {"formula": "LiTl", "space_group": "Pm-3m", "lattice_lengths_A": [3.43, 3.43, 3.43], "face": "(100)", "cells_in_the_ending": 1, "outer_planes_before_relaxing": "Tl, Li at 1.7 Å", "on_the_relaxed_bare_face": "each element's outermost atom lies at a depth of 0.0 Å for Tl and 1.9 Å for Li", "bare_work_function_eV": 3.85}, "film": {"formula": "VNi3", "space_group": "I4/mmm", "lattice_lengths_A": [3.484, 3.484, 7.109], "face": "(001)", "cells_in_the_ending": 1, "outer_planes_before_relaxing": "Ni₂, VNi at 1.8 Å", "on_the_relaxed_bare_face": "each element's outermost atom lies at a depth of 0.0 Å for Ni and 1.7 Å for V", "note": "The lattice lengths are the unstrained crystal's, and the bare levels the strained film's.", "bare_work_function_eV": 4.61}, "fit": "1 cell of VNi₃(001) on 1 of LiTl(100), with [010] along [010], in 11.8 Å² and 24 atoms; the film is strained by −1.6% and −1.6% in the plane and +1.6% along its normal", "values": {"work_of_separation_J_per_m2": 3.05, "shortest_distance_across_A": 2.67, "contact_potential_eV": 0.75}, "standard_errors": {}, "definitions": {"work_of_separation_J_per_m2": "The energy to part the interface into two relaxed slabs, with the film still strained.", "shortest_distance_across_A": "The shortest distance between an atom of the substrate and one of the film.", "contact_potential_eV": "The film's work function less the substrate's, on the bare faces that join."}, "search": ["the learned potential PET-MAD, with D3's dispersion, relaxed 32 placings of 4 pairs of endings, and has a work of separation of 2.79 J/m² for this one", "LiTl ends, before relaxing and in one cell of its face, in Tl, Li at 1.7 Å", "VNi₃ ends, before relaxing and in one cell of its face, in Ni₂, VNi at 1.8 Å"], "other_endings": ["in the same DFT with VNi₃ ending in VNi, Ni₂ at 1.8 Å, which ranks 0.55 J/m² behind: contact potential +0.97 eV and work of separation 2.50 J/m², with a bare work function of 4.83 eV for VNi₃ and Ni–Tl nearest across (its joined cell's furthest atom, of Tl, moved 0.06 Å)", "in the same DFT with LiTl ending in Li, Tl at 1.7 Å, which ranks 0.73 J/m² behind: contact potential +1.84 eV and work of separation 2.31 J/m², with a bare work function of 2.77 eV for LiTl and Ni–Li nearest across (its joined cell's furthest atom, of Li, moved 0.60 Å)"], "bonding": "shortest distance across 2.67 Å (Ni–Tl, the film's atom first); contacts within 1.17 times their covalent radii and 0.7 Å of both atoms' shortest: Ni–Tl 34.0 per nm² at 2.67 Å", "structure": {"cell_A": [[3.43, 0.0, 0.0], [0.0, 3.43, 0.0], [0.0, 0.0, 40.32]], "symbols": "Li Tl Li Tl Li Tl Li Tl V Ni Ni Ni V Ni Ni Ni V Ni Ni Ni V Ni Ni Ni", "substrate_atoms": 8, "positions_from_the_learned_potential_A": [[3.42, 3.43, 7.08], [1.71, 1.71, 8.55], [3.43, 0.0, 10.26], [1.71, 1.71, 11.92], [0.0, 0.0, 13.64], [1.71, 1.71, 15.34], [3.43, 3.42, 17.08], [1.72, 1.7, 18.65], [1.72, 1.7, 33.24], [0.0, 3.42, 33.18], [3.43, 1.7, 31.44], [1.72, 3.41, 31.44], [3.43, 3.41, 29.62], [1.72, 1.7, 29.63], [1.71, 3.41, 27.84], [3.43, 1.7, 27.84], [1.71, 1.7, 26.03], [3.43, 3.41, 26.03], [0.0, 1.7, 24.24], [1.72, 3.41, 24.24], [0.0, 3.41, 22.43], [1.72, 1.7, 22.44], [1.72, 3.42, 20.71], [0.0, 1.7, 20.71]], "relaxed_positions_A": [[3.42, 3.43, 7.08], [1.71, 1.71, 8.55], [3.43, 0.0, 10.26], [1.71, 1.71, 11.92], [0.0, 0.0, 13.64], [1.71, 1.71, 15.34], [3.43, 3.42, 17.11], [1.72, 1.7, 18.68], [1.72, 1.7, 33.27], [0.0, 3.42, 33.21], [3.43, 1.7, 31.47], [1.72, 3.42, 31.47], [3.43, 3.42, 29.65], [1.72, 1.7, 29.66], [1.72, 3.42, 27.87], [3.43, 1.7, 27.87], [1.72, 1.7, 26.06], [3.43, 3.42, 26.06], [0.0, 1.7, 24.27], [1.72, 3.42, 24.27], [0.0, 3.42, 22.45], [1.72, 1.7, 22.45], [1.72, 3.42, 20.73], [0.0, 1.7, 20.73]], "largest_force_eV_per_A": 0.024}, "run_times": ["structure search with the learned potential PET-MAD and D3 (24 atoms): 106 s on 16 vCPUs (Intel Xeon).", "r²SCAN+rVV10 relaxation of a slab in our DFT code, 7 runs (8 to 24 atoms): 20 to 113 s each on 16 vCPUs (AMD EPYC, Intel Xeon).", "r²SCAN+rVV10 single point of a slab in our DFT code, 7 runs (8 to 24 atoms): 10 to 54 s each on 16 vCPUs (AMD EPYC, Intel Xeon)."]}